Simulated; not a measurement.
{"formula": "Mn4GaAl", "space_group": "P-1", "property": "phonon spectrum", "method": {"name": "harmonic phonons by finite displacements in r²SCAN", "program": "The DFT code for the forces and phonopy 4.13 for the interpolation, with our own scripts for the force constants and sums", "known_error": "In our tests on crystals that r²SCAN makes magnetic metals, the highest optical frequency at Γ, without any longitudinal shift, was typically 4% from the measured one and at worst 19% (12 crystals), but it gave a stable ferromagnet (hcp Co) a large imaginary mode in two programs."}, "notes": ["The force constants are from frozen waves at 20 distinct wavevectors, on a superlattice that is at least 12 Å across.", "The electrons are smeared by 0.15 eV, which weakens any anomaly that comes from the Fermi surface.", "The sums over the modes are given whether or not the crystal survives to each temperature, and leave out anharmonicity, thermal expansion, the electrons' part and the spins' part.", "The k-points can move a metal's low modes far: in our tests a denser mesh raised one by half in one metal, and made a large imaginary one real in another.", "An instability that the Fermi surface causes between the calculated wavevectors could be missed, as could a weak one to a uniform strain.", "The Debye temperature is that of a Debye spectrum with the same mean frequency, and can lie far from the usual one, which rests on the sound waves.", "The dispersion's lines are in the reciprocal axes of the conventional cell, and run from Γ up to the wave that doubles the primitive cell. A point with * is interpolated, which is least sure for the lowest branches, and can make a real mode imaginary.", "Wavevectors q are in the reciprocal axes of the conventional cell.", "The remaining notes are on the crystal's structure and ground state.", "r²SCAN can give a metal moments that are too large, or that the real one lacks, and can choose the wrong order.", "r²SCAN's large moments on Mn made several metals' volumes over 5% too large in our tests."], "structure": {"cell": {"a": 4.478, "b": 4.829, "c": 4.834, "alpha": 95.97, "beta": 105.21, "gamma": 117.47}, "sites": [["Mn", "2i", 0.1708, 0.8394, 0.5019], ["Mn", "2i", 0.3268, 0.6617, 0.9913], ["Ga", "1a", 0, 0, 0], ["Al", "1h", 0.5, 0.5, 0.5]], "relaxed_in": "r²SCAN", "starting_structure": "a calculated one from the Alexandria database"}, "values": {"has_imaginary_modes": false, "highest_frequency_cm-1": 327, "optical_frequencies_at_gamma_cm-1": [90, 134, 150, 155, 156, 159, 204, 214, 216, 220, 223, 230, 289, 310, 315], "frequencies_at_zone_boundary_cm-1": {"q = (0, 0, 1/2)": [59, 70, 99, 113, 128, 148, 169, 177, 179, 188, 199, 206, 212, 225, 231, 259, 302, 317], "q = (1/2, 1/2, 0)": [76, 91, 92, 124, 137, 147, 157, 164, 167, 192, 198, 206, 207, 220, 236, 290, 297, 318], "q = (0, 1/2, 1/2)": [90, 110, 121, 124, 144, 146, 153, 159, 164, 177, 198, 200, 204, 211, 237, 265, 291, 327], "q = (1/2, 0, 0)": [92, 99, 122, 126, 139, 153, 165, 172, 178, 188, 190, 192, 195, 225, 235, 267, 302, 314], "q = (1/2, 0, 1/2)": [92, 110, 122, 127, 147, 147, 163, 167, 173, 179, 194, 199, 202, 216, 235, 280, 291, 323], "q = (0, 1/2, 0)": [102, 112, 120, 135, 138, 150, 159, 170, 174, 176, 183, 188, 193, 228, 244, 255, 300, 323], "q = (1/2, 1/2, 1/2)": [118, 130, 135, 139, 147, 151, 158, 164, 164, 172, 175, 193, 208, 228, 233, 268, 298, 310]}, "dispersion_cm-1": {"(ζ, 0, 0)": {"ζ = 0": [0, 0, 0, 90, 134, 150, 155, 156, 159, 204, 214, 216, 220, 223, 230, 289, 310, 315], "ζ = 1/8*": [25, 40, 60, 101, 137, 145, 148, 160, 165, 196, 204, 213, 222, 227, 230, 288, 310, 315], "ζ = 1/4": [50, 76, 111, 131, 132, 137, 152, 164, 165, 182, 196, 198, 219, 230, 232, 284, 310, 312], "ζ = 3/8*": [72, 105, 115, 129, 147, 152, 160, 166, 173, 175, 186, 192, 210, 227, 234, 274, 305, 313], "ζ = 1/2": [92, 99, 122, 126, 139, 153, 165, 172, 178, 188, 190, 192, 195, 225, 235, 267, 302, 314]}, "(0, ζ, 0)": {"ζ = 0": [0, 0, 0, 90, 134, 150, 155, 156, 159, 204, 214, 216, 220, 223, 230, 289, 310, 315], "ζ = 1/8*": [30, 37, 49, 95, 138, 147, 154, 159, 164, 195, 208, 216, 220, 224, 231, 286, 308, 316], "ζ = 1/4*": [59, 72, 96, 108, 139, 148, 158, 162, 169, 182, 199, 208, 211, 225, 237, 277, 304, 319], "ζ = 3/8*": [84, 102, 122, 129, 134, 151, 156, 163, 174, 178, 190, 194, 200, 226, 242, 263, 301, 322], "ζ = 1/2": [102, 112, 120, 135, 138, 150, 159, 170, 174, 176, 183, 188, 193, 228, 244, 255, 300, 323]}, "(0, 0, ζ)": {"ζ = 0": [0, 0, 0, 90, 134, 150, 155, 156, 159, 204, 214, 216, 220, 223, 230, 289, 310, 315], "ζ = 1/8*": [22, 29, 52, 88, 133, 143, 153, 157, 170, 204, 211, 215, 217, 223, 231, 286, 308, 315], "ζ = 1/4*": [40, 58, 82, 101, 130, 136, 154, 161, 180, 199, 208, 212, 216, 223, 231, 277, 306, 316], "ζ = 3/8*": [53, 75, 83, 122, 128, 145, 154, 167, 185, 192, 205, 209, 214, 224, 230, 265, 303, 317], "ζ = 1/2": [59, 70, 99, 113, 128, 148, 169, 177, 179, 188, 199, 206, 212, 225, 231, 259, 302, 317]}}, "density_of_states": {"bin_width_cm-1": 20, "percent_of_modes": [0, 0, 1, 2, 5, 7, 10, 12, 14, 12, 10, 9, 0, 4, 3, 8, 1]}, "mean_frequency_cm-1": 185, "mean_frequency_by_element_cm-1": {"Mn": 172, "Ga": 153, "Al": 265}, "debye_temperature_of_the_mean_frequency_K": 354, "widest_gap_cm-1": 11, "branch_groups": [{"branches": 15, "range_cm-1": [0, 244], "kinetic_energy_percent": {"Mn": 76, "Ga": 19}}, {"branches": 3, "range_cm-1": [255, 327], "kinetic_energy_percent": {"Al": 77, "Mn": 20}}], "zero_point_energy_meV_per_atom": 34.3, "vibrational_free_energy_meV_per_atom": {"50 K": 34, "100 K": 31, "200 K": 15, "298 K": -11, "600 K": -136, "1000 K": -360}, "vibrational_entropy_J_per_K_mol_atoms": {"50 K": 2.0, "100 K": 8.8, "200 K": 21.5, "298 K": 30.5, "600 K": 47.2, "1000 K": 59.8}, "isochoric_heat_capacity_J_per_K_mol_atoms": {"50 K": 5.3, "100 K": 14.5, "200 K": 21.3, "298 K": 23.2, "600 K": 24.5, "1000 K": 24.8}, "isochoric_specific_heat_at_298_K_J_per_g_K": 0.44, "mean_on_site_force_constant_N_per_m": {"Mn": 105, "Ga": 108, "Al": 118}, "rms_displacement_along_one_axis_at_298_K_Å": {"Mn": 0.084, "Ga": 0.085, "Al": 0.084}, "rms_displacement_along_one_axis_at_0_K_Å": {"Mn": 0.045, "Ga": 0.043, "Al": 0.052}, "rms_displacement_by_axis_at_298_K_Å": {"Mn": {"a": 0.083, "b": 0.08, "c": 0.084}, "Ga": {"a": 0.083, "b": 0.085, "c": 0.086}, "Al": {"a": 0.081, "b": 0.081, "c": 0.084}}}, "ground_state": {"method": "r²SCAN", "program": "dft", "energy_above_hull_meV_per_atom": 33, "magnetic_order": "antiferromagnetic"}, "notes_on_the_results": {"notes": ["The zone's boundary is listed only where a wave doubles the cell. The softest mode there has 59% of its kinetic energy on Mn and 41% on Ga, and moves the atoms mostly along a.", "The forces are those of its calculated antiferromagnetic order at 0 K.", "The remaining notes are on the crystal's structure and ground state.", "The crystal's relaxation began in space group Cmmm with 6 atoms in the primitive cell, and didn't keep that symmetry."]}, "run_times": {"this_property": ["r²SCAN single point, 205 runs (spin-polarised): from 26 s (12 atoms, 576 k-points) to 8.3 min (48 atoms, 144 k-points) on 16 vCPUs, summing to 7.9 h.", "phonopy, phonon spectrum and thermal properties from given force constants (6 atoms): 2 s on 4 vCPUs (AMD EPYC).", "phonopy, phonon density of states from given force constants (6 atoms): 1 s on 4 vCPUs (AMD EPYC).", "phonopy, phonon dispersion from given force constants (6 atoms): 2 s on 4 vCPUs (AMD EPYC).", "Together these used 127 vCPU-hours."]}}